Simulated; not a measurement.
{"formula": "CaIn2Se4", "space_group": "I422", "property": "band gap under pressure", "method": {"name": "r²SCAN+rVV10, from cells of slightly less and more volume with the shape and atoms relaxed, at 0 K", "program": "dft", "known_error": "In our tests of r²SCAN on nine mostly stiff crystals without moments, the gap's dE/d ln V was on average 1.0 eV from the measured one and its dE/dP 7 meV per GPa, though a soft crystal's error per GPa can be many times that."}, "notes": ["The remaining notes are on the crystal's structure and ground state.", "The gap in r²SCAN+rVV10 is typically 20 to 30% too narrow, by our tests."], "caution": "Some of these results are doubtful; see the notes after them.", "values": {"gap_slope_with_pressure_meV_per_GPa": null, "gap_slope_with_log_volume_eV": null, "least_direct_gap_slope_with_log_volume_eV": -0.48, "hydrostatic_bulk_modulus_GPa": 35.1}, "structure": {"cell": {"a": 7.582, "c": 6.651}, "sites": [["Ca", "2a", 0, 0, 0], ["In", "4c", 0, 0.5, 0], ["Se", "8j", 0.1866, 0.6866, 0.25]], "relaxed_in": "r²SCAN+rVV10", "starting_structure": "a calculated one from the Alexandria database"}, "ground_state": {"method": "r²SCAN+rVV10", "program": "dft", "energy_above_hull_meV_per_atom": 73, "band_gap_eV": 2.03, "magnetic_order": "none"}, "notes_on_the_results": {"notes": ["With 2% less and more volume (steps of 0.02 in ln V), and the shape and atoms relaxed, the pressure changes by +0.73 and −0.67 GPa, which is a bulk modulus of 35.1 GPa. Each 1% of volume changes a by 0.41% and c by 0.19%.", "The r²SCAN+rVV10 gap changes by −7 meV when squeezed and by −18 meV when stretched. Those make no single slope, as the bottom of the conduction bands moves to another k-point when squeezed. The squeezed side alone gives a dE/d ln V of 0.37 eV and the stretched side −0.90, and neither counts as a result.", "The least direct gap changes by +7 meV when squeezed and by −12 meV when stretched, so its dE/d ln V is −0.48 eV and its dE/dP is 13.7 meV per GPa. The two sides differ, so that slope is rough.", "A slope of under 1 eV in the volume is within the method's error, so even its sign is unsure.", "The remaining notes are on the crystal's structure and ground state.", "Another structure of this formula, one built by analogy with a form of CaAl₂Se₄, in space group Cccm, lies 49 meV per atom below the crystal."]}, "run_times": {"this_property": ["r²SCAN+rVV10 relaxation in a fixed cell, 4 runs (7 atoms, 192 k-points): from 7 s (1 step) to 14 s (4 steps) on 16 vCPUs (Intel Xeon), summing to 44 s.", "r²SCAN+rVV10 relaxation in a fixed cell (7 atoms, 192 k-points, 3 steps): 22 s on 4 vCPUs (Intel Xeon).", "r²SCAN+rVV10 single point with band energies, 3 runs (7 atoms, 45 k-points, bands at 41 k-points): 14 s each on 4 vCPUs (Intel Xeon), summing to 42 s.", "Together these used 16 vCPU-minutes."]}}